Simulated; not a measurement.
{"formula": "MgNi3C", "space_group": "Pm-3m", "property": "sound speeds, the Debye temperature, and rough estimates of the thermal conductivity", "method": {"name": "Christoffel's equation for sound, starting from the crystal as relaxed in r²SCAN", "program": "VASP 6.6.1", "in_general": "The elastic constants, from strained cells in the ground state's own method, give the speeds and the Debye temperature. Cahill's model gives the conductivity of a glass, and Slack's formula a rough one for the crystal, with no scattering calculated and the anharmonicity guessed from Poisson's ratio. In our test on 51 measured crystals, with r²SCAN's elastic constants, Slack's was typically off by a factor of 2.6, either way. The ground state's own program gives the stresses. Our own scripts fit the elastic constants to them, and apply the published formulas."}, "values": {"longitudinal_sound_speed_of_a_polycrystal_in_km/s": null, "shear_sound_speed_of_a_polycrystal_in_km/s": null, "Debye_mean_of_the_sound_speeds_in_km/s": null, "highest_sound_speed_in_any_direction_in_km/s": null, "lowest_sound_speed_in_any_direction_in_km/s": null, "acoustic_impedance_of_a_polycrystal_in_MRayl": null, "Debye_temperature_from_the_elastic_constants_in_K": null, "least_lattice_thermal_conductivity_at_300_K_by_Cahill's_model_in_W/(m_K)": null, "lattice_thermal_conductivity_at_300_K_by_Slack's_formula_in_W/(m_K)": null}, "structure": {"cell": {"a": 3.782}, "sites": [["Mg", "1a", 0, 0, 0], ["Ni", "3c", 0, 0.5, 0.5], ["C", "1b", 0.5, 0.5, 0.5]], "relaxed_in": "r²SCAN", "starting_structure": "a calculated one from the Materials Project"}, "notes_on_the_results": {"notes": ["Sound, from the elastic constants by VASP's r²SCAN: not settled. A strained cell lies 1.2 meV per atom lower than it would if its stress were linear in the strain, so the stresses give no reliable elastic constants. That can happen where a strain lets an open shell's orbitals or spins settle into another state, or where the crystal is near an instability."]}, "run_times": {"this_calculation": ["The learned potential PET-OMat, finite-difference Hessian to precondition DFT's relaxation, 3 runs (5 atoms): 1 s each on 4 vCPUs (AMD EPYC), summing to 3 s.", "VASP, r²SCAN relaxation in a fixed cell for the elastic constants, 2 runs (5 atoms, 18×18×18 k-mesh, spin-polarised, 1 step): 19 to 25 min each on 32 vCPUs.", "VASP, r²SCAN relaxation in a fixed cell for the elastic constants (5 atoms, 18×18×18 k-mesh, spin-polarised, 1 step): 4.1 min on 16 vCPUs (Intel Xeon).", "Together these used 24 vCPU-hours."]}}